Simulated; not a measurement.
{"formula": "NaAg2Bi3Se6", "space_group": "C2/m", "property": "Bader charges", "method": {"name": "r²SCAN+rVV10, with Bader's analysis of the density", "program": "our DFT code", "known_error": "In our tests on over 100 crystals, our DFT code's and VASP's mean charges of an element differed by 0.01 e in the median, and by about 0.3 e at most, in perchlorates, where our DFT code's match a calculation with all the electrons."}, "notes": ["Sites are numbered by element in the order of the structure's list, and are given only where an element's atoms differ by 0.05 e or more.", "A Bader charge is not an oxidation state: in a salt it's usually smaller, and in an alloy it also counts how the atoms share the space.", "Our own script averages the atoms' charges, and gives any maximum of the density on a bond between two like atoms of a non-metal or metalloid to those atoms.", "The values leave out spin–orbit coupling.", "The remaining notes are on the crystal's structure and ground state.", "r²SCAN+rVV10 puts Cu's and Ag's filled d levels too high, so such a compound's gap is typically 0.6 to 1.1 eV too narrow, and can close.", "With spin–orbit coupling a gap in r²SCAN+rVV10 is usually too narrow, so it needn't be nearer the real one than the gap without."], "structure": {"cell": {"a": 17.944, "b": 4.154, "c": 8.227, "beta": 102.48}, "sites": [["Na", "2a", 0, 0, 0], ["Ag", "4i", 0.3343, 0, 0.6687], ["Bi", "2c", 0, 0, 0.5], ["Bi", "4i", 0.3332, 0, 0.1687], ["Se", "4i", 0.1677, 0, 0.0902], ["Se", "4i", 0.1699, 0, 0.5768], ["Se", "4i", 0.4971, 0, 0.7478]], "relaxed_in": "r²SCAN+rVV10", "starting_structure": "a calculated one from the Alexandria database"}, "values": {"mean_charges_e": {"Na": 0.85, "Ag": 0.41, "Bi": 1.13, "Se": -0.84}, "charges_of_unlike_sites_e": {"Se1": -0.84, "Se2": -0.75, "Se3": -0.93}, "mean_basin_volumes_Å3": {"Na": 9.1, "Ag": 20.0, "Bi": 23.5, "Se": 30.0}}, "ground_state": {"method": "r²SCAN+rVV10", "program": "our DFT code", "energy_above_hull_meV_per_atom": 7, "magnetic_order": "none"}, "run_times": {"this_property": ["Our DFT code, r²SCAN+rVV10 single point with Bader charges (12 atoms, 150 k-points): 13 s on 16 vCPUs (Intel Xeon)."]}}